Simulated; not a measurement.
{"formula": "MnCu3", "space_group": "Pm-3m", "property": "optical response and colour of a metal", "method": {"name": "r²SCAN", "program": "dft", "known_error": "In our tests on 21 metals, its reflectance near 633 nm missed the measured one by 4 percentage points in the median, but by 19 to 28 in copper, TiN and AuAl₂, and in an earlier test by 38 in VN."}, "notes": ["The spectrum is that of independent particles, without local fields or spin–orbit coupling. The free electrons' damping isn't calculated, but taken as 0.1 eV. The transitions between bands are smeared by 0.1 eV, and their lifetimes, which would smooth peaks and dips, are left out.", "A reflectance is a flat surface's at normal incidence, and the colour is that of its mirror reflection in daylight. They and ε are means over polarisations. The film is free-standing and has that mean ε, and the sunlight is AM1.5G. The sphere is far smaller than the wavelength, and a value for a range is a mean over photon energy. The dip is the lowest clear local minimum from 390 to 750 nm, and its place is only rough.", "The lowest plasmon is taken as the first energy at which ε₁ rises through zero with an ε₂ under 2, or under 5 if that zero is sharp. The strongest peak of energy loss can lie far higher. Over 8 eV ε₁ often grazes zero, so the plasmon can be many eV wide, and another zero could have counted. Its energy hasn't been tested against measurement.", "The remaining notes are on the crystal's structure and ground state.", "r²SCAN can give a metal moments that are too large, or that the real one lacks, and can choose the wrong order."], "caution": "Some of these results are doubtful; see the notes after them.", "values": {"unscreened_plasma_energy_of_free_electrons_eV": 5.89, "polarisation_of_plasmon_and_onset": "in the direction in which the crystal conducts best", "lowest_plasmon_eV": 10.99, "interband_onset_eV": null, "reflectance_percent": {"450 nm": 61, "550 nm": 51, "633 nm": 47, "650 nm": 49}, "permittivity_at_633_nm": {"ε1": 1.1, "ε2": 13}, "dip_in_reflectance": {"wavelength_nm": 620, "reflectance_percent": 47}, "interband_ε2": {"0.5 eV": 75, "0.75 eV": 39, "1 eV": 22, "1.25 eV": 16, "1.5 eV": 13, "2 eV": 13, "3 eV": 15, "5 eV": 6.0}, "colour_CIELAB": {"L*": 77, "a*": -2, "b*": -9, "C*": 9}, "sunlight_absorbed_by_an_opaque_piece_percent": 33, "daylight_through_a_10_nm_film_percent": 24, "width_of_hyperbolic_range_eV": null, "absorption_of_a_small_sphere_in_water_um2_per_um3": {"400 to 700 nm": 14, "700 to 1350 nm": 6.0}, "mean_interband_ε2_from_800_to_2500_nm": 28}, "structure": {"cell": {"a": 3.673}, "sites": [["Mn", "1a", 0, 0, 0], ["Cu", "3c", 0, 0.5, 0.5]], "relaxed_in": "r²SCAN", "starting_structure": "an ordered model of a disordered alloy, made by putting other elements into a structure from the Materials Project or the Crystallography Open Database and relaxing it with the learned potential PET-OMat"}, "ground_state": {"method": "r²SCAN", "program": "dft", "energy_above_hull_meV_per_atom": 51, "magnetic_order": "antiferromagnetic"}, "notes_on_the_results": {"notes": ["The free electrons' plasma energy is 5.89 eV (6.1 along a, 6.1 along b and 5.4 along c). The plasmon is given for light polarised in the direction in which the crystal conducts best. That polarisation's ε₁ first rises through zero at 2.04 eV, but with an ε₂ of 13 that is too damped to count as a plasmon. The lowest zero that is sharp, or has little loss, is the plasmon at 10.99 eV.", "Up to 8 eV, the mean ε₂ of the transitions between bands has a local peak of 24 at 2.4 eV. For light polarised in the direction in which the crystal conducts best, the ε₂ of the transitions between bands is already over 1 at 0.3 eV, the lowest energy that is looked at, so no onset is given. A clear window, in which it stays under 1 just above the plasmon, is looked for only where the plasmon lies under 5 eV.", "At 633 nm, by axis, ε is −2.0 + 11i along a, −2.0 + 11i along b and 7.2 + 16i along c. Depending on the polarisation, the reflectance runs from 45 to 48%, a contrast of 3 points.", "Between 0.5 and 5 eV, a small sphere of it in water absorbs with its most prominent peak at 1.88 eV, where its cross-section for each volume is 16 μm² per μm³ and ε is −4.3 + 11i for the polarisation that absorbs most. By 5 eV that cross-section has risen further, to 77. The sphere's plasmon needs ε₁ near −3.5 and a small ε₂.", "From 1.73 eV to 2.03 eV, ε₁ is negative for one polarisation and positive for another. But to count as hyperbolic it has to be larger in size than ε₂ in both, and no such range is 0.05 eV wide. Within that stretch it comes nearest at 1.88 eV, where ε is −4.3 + 11i along a and 5.3 + 14i along c.", "r²SCAN puts the filled d bands of Cu too high, so any transitions from them begin too low, in a true metal by some tenths of an eV. These are the figures of the magnetic order that is given, and can change much with that order. The plasma energy and colour can be far off if the moments are false. Its magnetic order, with its orbitals, has less symmetry than the structure, and so adds to any difference between polarisations. Domains, or warmth, would average that part out.", "The order of its spins splits polarisations that the structure makes alike, so its contrast between polarisations and any hyperbolic range may owe something to that order, and aren't given as values.", "The remaining notes are on the crystal's structure and ground state.", "Another structure of this formula, one from the Materials Project in space group P6_3/mmc, lies 16 meV per atom below the crystal.", "In its magnetic order, a distortion strains the crystal by up to 1.4%, which is averaged out in the structure that is given."]}, "run_times": {"this_property": ["r²SCAN single point with independent-particle optics (8 atoms, 968 k-points, 43 empty bands, spin-polarised): 31 min on 4 vCPUs (AMD EPYC)."]}}